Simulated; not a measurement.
{"formula": "C19H11Cl2F3N4O", "space_group": "Cc", "property": "orbital make-up of the electronic states", "method": {"name": "r²SCAN+rVV10, with Löwdin's projections of the states", "program": "our DFT code", "known_error": "In our tests on 61 crystals, our DFT code and VASP agreed within 0.05 eV on a centre and 1 point on a share nine times in ten, but another choice of orbitals often changes a share by 10 to 60% of itself, and typically moves a centre by 0.1 eV, or by 0.3 for an early metal's d and 0.7 for a metal's p."}, "notes": ["Our DFT code projects the states on free atoms' orbitals, made orthogonal by Löwdin's method, and our own script averages over energy, so counts and shares are approximate.", "A shell's centre is the mean energy of the middle 80% of its filled states, over all its element's atoms, and its marks are the means around their 10% and 90% points. Its count includes its share of the bonds, so a formally empty shell has one too.", "What a shell has below the lowest energy that is counted, as in the 2s bands of N, O and F, is left out, so its count can be short.", "Energies are from the valence-band top, and states are counted down to −12 eV. A shell may have gaps between its marks, so its centre is a mean and needn't be a level. Weight in a distant band can pull a mark far out, and the centre too.", "The shares of the highest filled and the lowest empty state are means over any states that are degenerate with them. Those within 0.3 eV can differ, since a flatter band nearby can outweigh that state.", "The rest of the states lies in shells that aren't named, such as most elements' outer s, or in no orbital, as between the atoms.", "The remaining notes are on the crystal's structure and ground state.", "In a crystal of molecules, the gap in r²SCAN+rVV10 was typically 35 to 45% narrower than by G₀W₀ in our tests."], "structure": {"cell": {"a": 15.064, "b": 8.359, "c": 14.31, "beta": 90.98}, "sites": [["C", "4a", 0, -0.0107, 0], ["C", "4a", 0.0068, 0.1362, 0.0451], ["C", "4a", 0.0374, 0.0382, 0.4137], ["C", "4a", 0.051, 0.2591, 0.0004], ["C", "4a", 0.0812, 0.086, 0.8702], ["C", "4a", 0.0865, 0.4795, 0.8146], ["C", "4a", 0.0884, 0.2356, 0.9125], ["C", "4a", 0.1501, 0.4116, 0.2875], ["C", "4a", 0.2295, 0.4736, 0.3265], ["C", "4a", 0.2477, 0.1334, 0.4869], ["C", "4a", 0.2628, 0.2667, 0.5432], ["C", "4a", 0.2651, 0.019, 0.0215], ["C", "4a", 0.2954, 0.2474, 0.6339], ["C", "4a", 0.2972, 0.0379, 0.1126], ["C", "4a", 0.3141, 0.4011, 0.3203], ["C", "4a", 0.3124, 0.0949, 0.6694], ["C", "4a", 0.3473, 0.0733, 0.7679], ["C", "4a", 0.4462, 0.1012, 0.7728], ["C", "4a", 0.4492, 0.3559, 0.0448], ["H", "4a", 0.0302, 0.1514, 0.378], ["H", "4a", 0.1405, 0.3055, 0.2463], ["H", "4a", 0.2221, 0.1484, 0.4162], ["H", "4a", 0.2492, 0.3859, 0.5169], ["H", "4a", 0.2546, 0.1237, 0.978], ["H", "4a", 0.3074, 0.3509, 0.6779], ["H", "4a", 0.3106, 0.1567, 0.1399], ["H", "4a", 0.3178, 0.1627, 0.8139], ["H", "4a", 0.3306, 0.0452, 0.2941], ["H", "4a", 0.4644, 0.1341, 0.3133], ["H", "4a", 0.4778, 0.3429, 0.6128], ["O", "4a", 0.4799, 0.2296, 0.7538], ["N", "4a", 0.1296, 0.3645, 0.866], ["N", "4a", 0.2177, 0.3903, 0.8743], ["N", "4a", 0.3799, 0.3314, 0.3134], ["N", "4a", 0.496, 0.0283, 0.3011], ["Cl", "4a", 0.0584, 0.4452, 0.0514], ["Cl", "4a", 0.1259, 0.0563, 0.7621], ["F", "4a", -0.0024, 0.2207, 0.6112], ["F", "4a", 0.3756, 0.4101, 0.0865], ["F", "4a", 0.4234, 0.2454, 0.9818]], "relaxed_in": "r²SCAN+rVV10", "starting_structure": "a measured one from the Crystallography Open Database"}, "values": {"filled_shells": {"C 2p": {"electrons_per_atom": 2.6, "centre_eV": -4.77, "lower_mark_eV": -9.5, "upper_mark_eV": -0.7}, "H 1s": {"electrons_per_atom": 0.7, "centre_eV": -5.55, "lower_mark_eV": -9.4, "upper_mark_eV": -2.5}, "O 2p": {"electrons_per_atom": 4.6, "centre_eV": -2.97, "lower_mark_eV": -6.5, "upper_mark_eV": -0.5}, "N 2p": {"electrons_per_atom": 3.4, "centre_eV": -4.74, "lower_mark_eV": -9.8, "upper_mark_eV": -1.0}, "Cl 3p": {"electrons_per_atom": 5.0, "centre_eV": -3.14, "lower_mark_eV": -6.5, "upper_mark_eV": -1.3}, "F 2p": {"electrons_per_atom": 5.2, "centre_eV": -5.9, "lower_mark_eV": -9.5, "upper_mark_eV": -4.0}}, "shares_within_0.3_eV_of_the_valence_band_top_percent": {"C 2p": 67, "N 2p": 20, "O 2p": 8, "Cl 3p": 2, "H 1s": 1, "the rest": 1}, "shares_within_0.3_eV_of_the_conduction_band_bottom_percent": {"C 2p": 62, "N 2p": 28, "Cl 3p": 1, "F 2p": 1, "H 1s": 1, "the rest": 6}, "shares_of_the_highest_filled_state_percent": {"C 2p": 81, "O 2p": 8, "Cl 3p": 6, "N 2p": 2, "H 1s": 1, "the rest": 2}, "shares_of_the_lowest_empty_state_percent": {"C 2p": 84, "N 2p": 4, "F 2p": 3, "Cl 3p": 2, "H 1s": 1, "the rest": 6}}, "ground_state": {"method": "r²SCAN+rVV10", "program": "our DFT code", "energy_above_hull_meV_per_atom": 327, "magnetic_order": "none"}, "notes_on_the_results": {"notes": ["The remaining notes are on the crystal's structure and ground state.", "Its volume ends 8% smaller than in the measured structure from which it began. The calculation leaves out thermal and zero-point expansion."]}, "run_times": {"this_property": ["Our DFT code, r²SCAN+rVV10 single point with density of states (80 atoms, 48 k-points, 256-point k-mesh for the density of states): 11 min on 16 vCPUs (Intel Xeon)."]}}